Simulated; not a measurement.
{"formula": "BaPtSb2", "space_group": "P2/m", "property": "relaxed structure and formation energy", "method": {"name": "r²SCAN+rVV10", "program": "our DFT code"}, "notes": ["A learned potential took the relaxation's first steps, and DFT finished it. No distortion of lower symmetry was looked for, except any that an order of spins or orbitals brings, so the crystal may be unstable against one.", "The values with spin–orbit coupling rest on a further run, with no atom moved. All the others leave it out. In our tests on six compounds, our DFT code and VASP differed by 0.01 eV per atom on average in the coupling's effect on the formation energy.", "The hull is built from a list of measured and predicted phases of these elements, in the same method. Most of those were relaxed by a learned potential and then loosely by DFT, which in a few left the potential's cell as it was.", "In our tests the cohesive energies of 22 transition metals missed by 0.4 eV per atom on average, and a compound carries its elements' errors in proportion.", "The states at the Fermi level are averaged over about 0.1 eV.", "The formation energy is relative to bcc Ba, fcc Pt and rhombohedral Sb."], "values": {"formation_energy_eV_per_atom": -0.903, "energy_above_hull_meV_per_atom": 43, "cohesive_energy_eV_per_atom": 4.39, "band_gap_eV": 0.0, "states_at_fermi_level_per_eV_per_atom": 0.12, "unenhanced_sommerfeld_coefficient_mJ_per_K2_per_mol_of_atoms": 0.29, "density_g_per_cm3": 8.25, "volume_Å3_per_atom": 28.99, "magnetic_order": "none", "formation_energy_with_spin_orbit_eV_per_atom": -0.883, "band_gap_with_spin_orbit_eV": 0.0, "states_at_fermi_level_with_spin_orbit_per_eV_per_atom": 0.13, "dimensions_of_bonding": 3, "is_polar": false, "nearest_neighbours_Å": {"Pt–Sb": 2.68, "Ba–Pt": 3.17}, "neighbours": {"Ba": "2 Pt at 3.17 Å and 4 Sb at 3.43 Å [4 more Sb at 4.09 Å]", "Pt": "4 Sb at 2.68 Å and 2 Ba at 3.17 Å", "Sb": "2 Pt at 2.68 Å (107° apart), 2 Sb at 2.99 and 3.19 Å and 2 Ba at 3.43 Å [2 more Ba at 4.09 Å]"}, "lowest_mixture_of_other_formulas": [{"formula": "BaPt4Sb6", "space_group": "C2/c", "share_of_atoms": 0.589, "formation_energy_eV_per_atom": -0.71, "structure_is_by_analogy": true}, {"formula": "Ba5Sb4", "space_group": "Cmce", "share_of_atoms": 0.321, "formation_energy_eV_per_atom": -1.316, "structure_is_from": "the Materials Project"}, {"formula": "BaPt2Sb2", "space_group": "C2/m", "share_of_atoms": 0.089, "formation_energy_eV_per_atom": -0.894, "structure_is_from": "our own calculations"}], "energy_above_that_mixture_meV_per_atom": 18}, "structure": {"cell": {"a": 5.18, "b": 4.299, "c": 5.433, "beta": 106.63}, "sites": [["Ba", "1a", 0, 0, 0], ["Pt", "1g", 0.5, 0, 0.5], ["Sb", "2n", 0.2866, 0.5, 0.6618]], "relaxed_in": "r²SCAN+rVV10", "before_relaxation": {"source": "a calculated one from the Alexandria database", "space_group": "P2/m", "cell": {"a": 5.24, "b": 4.351, "c": 5.519, "beta": 106.25}, "sites": [["Ba", "1a", 0, 0, 0], ["Pt", "1g", 0.5, 0, 0.5], ["Sb", "2n", 0.2879, 0.5, 0.6616]]}}, "notes_on_the_results": {"notes": ["The crystal lies 43 meV per atom above another structure of this formula, one built by analogy with a form of BaPdSb₂, in space group Cmcm. That structure has a formation energy of −0.946 eV per atom and 27.9 Å³ per atom, and is listed with 8 atoms in its primitive cell. On its own mesh of k-points, that structure's gap is zero in r²SCAN+rVV10.", "No moments survive from a start with parallel spins.", "Its electrons could fill whole bands, but these overlap the next by at least 1.09 eV."], "on_the_method": {"known_error": "On compounds with a large volume per atom in our tests, it missed measured formation enthalpies by 0.06 eV per atom and volumes by 1.7% on average. Its competing phases and elements may have used any of our builds. Put on one zero, their energies agreed within 0.13 meV per atom in nine of ten, but about one magnetic run in fifty ended in another state."}}, "run_times": {"relaxation_and_ground_state": ["The learned potential PET-MAD, first guess at the structure, which DFT may not use (4 atoms): 16 s on 4 vCPUs (Intel Xeon).", "Our DFT code, r²SCAN+rVV10 single point, 3 runs (4 atoms): from 12 s (72 k-points, spin-polarised) to 17 s (256 k-points, spin-polarised, light settings) on 4 vCPUs (Intel Xeon), summing to 41 s.", "Our DFT code, r²SCAN+rVV10 relaxation, 2 runs (4 atoms): 10 s (336 k-points, 6 steps) and 25 s (1,848 k-points, 7 steps) on 16 vCPUs (Intel Xeon).", "Our DFT code, r²SCAN+rVV10 single point with band energies (4 atoms, 392 k-points, bands at 524 k-points): 9 s on 16 vCPUs (Intel Xeon).", "Our DFT code, r²SCAN+rVV10 single point with density of states (4 atoms, 1,296 k-points): 27 s on 16 vCPUs (Intel Xeon).", "Our DFT code, r²SCAN+rVV10+SOC single point with density of states (4 atoms, 1,296 k-points): 31 s on 16 vCPUs (Intel Xeon).", "Together these used 31 vCPU-minutes."]}}